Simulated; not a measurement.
{"formula": "RbNaPuS3", "space_group": "P2_1/m", "property": "refractive index and optical absorption", "method": {"name": "r²SCAN+rVV10 by independent particles, moved to HSE06's gap, without excitons, local fields, phonons or spin–orbit coupling", "program": "dft", "known_error": "We have no test on magnets, and in our tests on 54 other crystals with direct gaps over 1.2 eV, it missed the refractive index measured below the gap by 3% on average."}, "notes": ["Spin–orbit coupling, which is left out, splits a partly filled f shell, and may change the gap and this spectrum markedly.", "The onsets share the error of HSE06's gap. We have no test on such magnets, and in our tests on four magnetic dioxides of actinides HSE06 missed the measured gap by 0.3 eV on average.", "Coordinates of k are in the reciprocal axes of the conventional cell.", "The remaining notes are on the crystal's structure and ground state.", "A partly filled 5f shell has several states in r²SCAN, and a calculation can end in one that is up to 0.1 eV per atom above the lowest, with another gap and another ranking of the magnetic orders.", "r²SCAN puts the filled 5f levels of plutonium too high and the empty ones too low, so the real gap may be much wider than r²SCAN's.", "r²SCAN+rVV10 can choose the wrong magnetic order, or give one to a crystal that really has none."], "caution": "Some of these results are doubtful; see the notes after them.", "values": {"refractive_index_at_long_wavelengths": 2.31, "electronic_permittivity": 5.36, "refractive_index_at_589_nm": 2.58, "refractive_index_at_589_nm_by_polarisation": {"at 33° from c": 2.15, "at 33° from a": 2.77, "along b": 2.81}, "birefringence_at_long_wavelengths": 0.336, "birefringence_at_589_nm": 0.659, "abbe_number": null, "onset_of_direct_absorption_at_1_per_μm_eV": 1.66, "onset_above_band_gap_eV": 0.06, "onset_of_direct_absorption_at_10_per_μm_eV": 2.15, "direct_absorption_at_589_nm_per_μm": 6.6, "efficiency_of_an_ideal_solar_cell_0.5_μm_thick_by_direct_absorption_percent": 28.4}, "structure": {"cell": {"a": 8.057, "b": 4.099, "c": 9.822, "beta": 89.83}, "sites": [["Rb", "2e", 0.0643, 0.25, 0.3272], ["Na", "2e", 0.7078, 0.25, 0.0073], ["Pu", "2e", 0.4316, 0.25, 0.6775], ["S", "2e", 0.1731, 0.25, 0.8273], ["S", "2e", 0.4263, 0.25, 0.1841], ["S", "2e", 0.6877, 0.25, 0.4854]], "relaxed_in": "r²SCAN+rVV10", "starting_structure": "a calculated one from the Alexandria database"}, "ground_state": {"method": "r²SCAN+rVV10", "program": "dft", "energy_above_hull_meV_per_atom": 51, "magnetic_order": "ferromagnetic", "kind_of_order_is_decided_in_this_method": false}, "notes_on_the_results": {"notes": ["Every transition is moved up by 0.91 eV, which makes the least direct gap 1.62 eV, as in HSE06. That is also its band gap, to within 0.02 eV.", "The transition across r²SCAN+rVV10's least direct gap, at the zone-boundary point k = (0, 0, 0.5), is forbidden or nearly so: its Kane energy 2|p|²/m is under 0.01 eV. The first transition at that point whose mean Kane energy is 1 eV or more lies 1.96 eV higher.", "The polarisations' onsets lie close together: their spread, from where one reaches 1 per μm to where all do, is 0.03 eV.", "Up to 9 eV, the mean ε₂, smoothed by 0.1 eV, has peaks of 2.7 at 2.8 eV, 4.1 at 4.9 eV, 4.0 at 6.4 eV and 4.5 at 8.4 eV.", "Light of 589 nm lies above the direct gap, so the index there is the real part of a complex one, which we haven't tested and which can change fast with the wavelength. The mean index rises by 0.1666 from 656 to 486 nm, for an Abbe number of 9.5, which doesn't count, since the crystal absorbs at or near those wavelengths.", "The mean indices, the absorption, its onsets and the efficiency are from n and k averaged over the three principal polarisations, whose permittivities are the eigenvalues of the complex tensor. The electronic permittivity is the mean of those eigenvalues in the static limit, and so needn't be the mean index squared. At 589 nm the three polarisations have indices of 2.26, 2.68 and 2.81, and coefficients 4πk/λ of 4.3, 11 and 4.7 per μm. The principal polarisations aren't all linear here, so their indices differ from those of linear ones, which give the birefringence. Where the polarisations differ much, a real film or powder can be far from their mean, depending on its grains' size and orientation.", "Sunlight (AM1.5G) offers 25.5 mA/cm² above the band gap of 1.60 eV, of which a film 500 nm thick on a mirror, with no reflection at its front, absorbs 23.7. With only the radiative loss of a perfect absorber with that gap, a film's efficiency would be 28.4%. That is as uncertain as the absorption near the edge.", "The shift exceeds the gap that it corrects, so the strength of the absorption near the edge is uncertain. Where that absorption is strong, the index is uncertain too, even at long wavelengths. In a magnet one shift for all transitions is crude, and those within an ion's own shell, which colour many such crystals, are missing. With Pu, spin–orbit coupling could lower the edge by anything from almost nothing to about 1.2 eV, and no value from this spectrum is corrected for that. If p, d or f levels of Pu form a band edge, spin–orbit coupling mixes them, which can brighten a weak or forbidden transition, though not one that parity forbids. r²SCAN+rVV10 misplaces the f levels of Pu, so the transitions from or to them are unreliable.", "The remaining notes are on the crystal's structure and ground state.", "The ground state's moments on plutonium are the spins alone, without the orbital moments that spin–orbit coupling brings. The real moments on plutonium, and their order, may be quite different, or they may vanish.", "The magnetic order is undecided, since the lowest states are too close to rank with confidence."]}, "run_times": {"this_property": ["HSE06 single point with band energies, 2 runs (12 atoms, 30 k-points, bands at 9 k-points, spin-polarised): 5.3 to 5.4 min each on 16 vCPUs (Intel Xeon).", "PBEsol+U single point, 2 runs (12 atoms, 8 k-points, spin-polarised): 9 to 70 s each on 4 vCPUs (Intel Xeon).", "PBEsol+U search for the lowest filling of the orbitals (12 atoms, 8 k-points, spin-polarised, light settings): 2.2 min on 4 vCPUs (Intel Xeon).", "r²SCAN+rVV10 single point with independent-particle optics, 2 runs (12 atoms, 192 k-points, spin-polarised): 2.3 min (1 k-point for the optics, 43 empty bands) and 10 min (83 empty bands, k·p interpolation between the k-points) on 16 vCPUs (Intel Xeon).", "Together these used 6.4 vCPU-hours."]}}